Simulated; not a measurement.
{"formula": "Sr2TaN3", "space_group": "Cmc2_1", "property": "point defect", "of": {"defect": "C on N's site", "site": ["N", "4a", 0, 0.3933, 0.1271]}, "method": {"name": "r²SCAN supercell at one k-point, searched from several starting structures in PBEsol, corrected for its size, and set against HSE06's band edges", "program": "VASP 6.6.1, with our DFT code for the band edges and the permittivity, our DFT code for the search for higher spins, and pydefect 0.10.1 for the correction", "known_error": "Twenty-four acceptors' levels were 0.26 eV from measured ones on average, and mostly too deep; formation energies were 0.5 eV off for Schottky and Frenkel pairs, nearly all in halides, and a like calculation of neutral oxygen vacancies was 0.8 eV off."}, "notes": ["Charges from +1 to −1 were calculated, in a supercell of 72 atoms whose images lie 11.2 Å apart. There, at one mean-value k-point, away from Γ, VASP relaxed nine defect structures with PBEsol, and then, with r²SCAN, the best at each charge that the defect held. A relaxation stops, often at its first step in the second functional, once it is predicted to gain under 4 meV more in the first or 8 meV in the second, and that gain is counted. One that runs out of steps may have up to 50 meV left. The size correction (after Kumagai and Oba) uses a static permittivity of 9.3 to 12.9 by axis. Of two sites it is on the one that is lowest at a charge of −1, by 0.27 eV in PBEsol. Its other charges were started only there, and on another site its levels may differ.", "The remaining notes are on the crystal's structure and ground state.", "The gap in r²SCAN is typically 20 to 30% too narrow, by our tests."], "caution": "Some of these results are doubtful; see the notes after them.", "values": {"host_band_gap_eV": 3.29, "stable_charges": null, "transition_levels": [{"charges": "+1/0", "above_valence_band_eV": null, "below_conduction_band_eV": null}, {"charges": "0/-1", "above_valence_band_eV": 1.48, "below_conduction_band_eV": 1.81}], "formation_energy_with_fermi_level_at_valence_band_top_eV": {"+1": null, "0": 1.76, "-1": 3.24}, "formation_energy_with_fermi_level_in_mid_gap_eV": 1.59, "growth_for_these_energies": {"favours_the_defect": "most", "chemical_potentials_from_elements_at_0_K_eV": {"C": -0.29, "N": -2.35}, "in_equilibrium_with": ["elemental Sr", "solid Sr₂C₃ from our own calculations", "solid TaC from the Materials Project"]}, "unpaired_electrons": {"+1": null, "0": 1, "-1": 0}, "capture_of_a_carrier": {"charge_before": 0, "captures": "electron", "zero_phonon_line_eV": 1.81, "relaxation_energy_eV": 0.37, "mean_phonon_energy_meV": 66, "huang_rhys_factor": null, "classical_barrier_to_nonradiative_capture_eV": null, "emission_peak_if_radiative_eV": 1.43, "emission_width_at_300_K_eV": 0.4}}, "structure": {"cell": {"a": 11.783, "b": 6.869, "c": 5.579}, "sites": [["Sr", "8b", 0.1612, 0.1703, 0], ["Ta", "4a", 0, 0.345, 0.4732], ["N", "4a", 0, 0.3933, 0.1271], ["N", "8b", 0.1366, 0.198, 0.5318]], "relaxed_in": "r²SCAN", "starting_structure": "a guess, made by putting other elements into another crystal's structure, and relaxing or resizing it with learned potentials"}, "ground_state": {"method": "r²SCAN", "program": "our DFT code", "energy_above_hull_meV_per_atom": 0, "magnetic_order": "none"}, "notes_on_the_results": {"notes": ["Aligned by the mean electrostatic potential, HSE06's valence-band top lies 0.49 eV below r²SCAN's, and its conduction-band bottom 0.10 eV above r²SCAN's, whose gap is 2.69 eV with the supercell's settings. These values leave out spin–orbit coupling, which hardly changes the ground state's gap. Unless it is said below, a deep level stays put while those edges move, so its depth changes by that edge's shift.", "At a charge of −1, it has 2 Ta at 2.02 Å and 2 Sr at 2.57 Å, where N had 2 Ta at 1.96 to 1.99 Å and 2 Sr at 2.54 Å. At a charge of 0, with one unpaired electron and 38% of the atoms' spin on one C, it has 2 Ta at 2.04 Å and 2 Sr at 2.60 Å, where N had 2 Ta at 1.96 to 1.99 Å and 2 Sr at 2.54 Å. At a charge of +1, it has 2 Ta at 2.03 to 2.06 Å and 2 Sr at 2.62 Å, where N had 2 Ta at 1.96 to 1.99 Å and 2 Sr at 2.54 Å.", "Where a closed shell's last filled and first empty orbitals lay close in energy and were at least partly localised, our DFT code relaxed it in r²SCAN both without spin and as a triplet. For the charge of +1, where they lay 0.08 eV apart, the triplet puts a hole into the valence band, and so isn't counted as a state of the defect; its total energy is 0.11 eV lower than the closed shell's. With the true, wider gap the defect might hold such a triplet, so the spin at +1 is unsure in r²SCAN. No state with opposed spins and no net moment was sought.", "At a charge of 0 the defect can capture an electron from the conduction-band bottom, which frees 1.81 eV. The atoms then move, by 1.4 amu^½ Å in mass-weighted distance, and give 0.37 eV to phonons, so the emission peaks at 1.43 eV. Of that relaxation, 0.18 eV is the correction for the cell's size, mostly for the ions' polarisation beyond it. The motion and its forces are only those within the cell. By the forces that set off that motion, the phonons' mean energy is 66 meV. That makes the band 0.37 eV wide at half its height in the cold, and 0.40 eV at 300 K. The classical barrier to capture and the Huang–Rhys factor are too sensitive to the small forces that were left on the initial structure to be given. Any error in HSE06's gap passes into these energies. Stiff modes rule the phonons' mean energy, so a Huang–Rhys factor made from it would be a lower bound. In our tests in GaN, this method's emission peaks were 0.15 to 0.9 eV too low.", "This method gives each carrier all of its band edge's move from r²SCAN to HSE06, or none of it, though a carrier may really take a part. Carriers that several atoms near the defect share are given none, which may leave the calculated state too low at a charge of +1 and 0. So the energy at a charge of +1 turns on that, and isn't settled. That leaves the list of stable charges and the level (+1/0) unsettled.", "N₂ is taken as no richer than at 1000 K and 1 bar, and all else is at 0 K. With the Fermi level less than 0.05 eV below the conduction-band bottom its energy is below zero, so it would form until it had pushed the Fermi level back.", "Only the nearest neighbours are listed, so longer bonds may be left out. HSE06 often makes so wide a gap too narrow, by a few tenths of an eV or, in the widest, by over 2 eV, so levels may lie further from one edge or both than is given, and one just inside the true gap may be missed. The edges' error also passes into the formation energies of charged states, and of those with a shallow or localised carrier.", "With two or more holes, this defect may have a lower structure than the search found, since the atoms around it can then bond or move in more ways than were tried. So the values that this is likeliest to change aren't given, and the others are for the structures that were found."]}, "run_times": {"this_property": ["Our DFT code, r²SCAN single point (12 atoms, 48 k-points): 14 s on 4 vCPUs (Intel Xeon).", "Our DFT code, HSE06 single point (12 atoms, 48 k-points): 53 s on 16 vCPUs (Intel Xeon).", "Our DFT code, r²SCAN single point with band energies (12 atoms, 90 k-points, bands at 4 k-points): 20 s on 4 vCPUs (Intel Xeon).", "Our DFT code, r²SCAN DFPT Γ-point phonons, permittivity and Born charges with their ground state (12 atoms, 72 k-points, further k-points of its own for the field's response): 28 s on 16 vCPUs (AMD EPYC).", "pydefect, finite-size charge corrections, 18 runs: 1 to 3 s each on 4 vCPUs (AMD EPYC), summing to 42 s.", "Our DFT code, r²SCAN relaxation of a supercell's atoms, to compare its spins, 2 runs (72 atoms, 1 k-point, 3 steps): 5.0 min and 7.9 min (spin-polarised) on 4 vCPUs (Intel Xeon).", "Its runs, timed or not, include those on the perfect crystal, and any on an element, but not those behind its hull of competing phases."]}}